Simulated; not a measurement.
{"title": "Selective deposition: TiCl₄ [titanium tetrachloride] on a layer of the inhibitor Hacac [acetylacetone (enol)] on amorphous Si₃N₄ with 4.3 NH₂ and 4.3 NH per nm²", "layer": {"each_molecule_binds_by": "Hacac + NH₂* → C₅H₇O₂* + NH₃", "molecules_in_the_full_cell": 4, "molecules_per_nm2": 3.4, "note": "The layer is taken as given here, whether or not it would form and last at a process's temperature."}, "notation": "A star marks what is bound to the surface, and an inhibitor's group is written as its formula in square brackets.", "series": [{"series": "Selective deposition: TiCl₄ [titanium tetrachloride] on a layer of Hacac [acetylacetone (enol)] on each surface", "what_changes": "the surface"}, {"series": "Selective deposition: each precursor on a layer of Hacac [acetylacetone (enol)] on amorphous Si₃N₄ with 4.3 NH₂ and 4.3 NH per nm²", "what_changes": "the precursor"}, {"series": "Selective deposition: TiCl₄ [titanium tetrachloride] on a layer of each inhibitor on amorphous Si₃N₄ with 4.3 NH₂ and 4.3 NH per nm²", "what_changes": "the inhibitor"}], "method": {"slab": "The slab was cut from a glass that learned NEP potentials quenched from the melt, and that r²SCAN+rVV10 relaxed to zero stress. Its lower part is held, and the cut bonds there are capped with H. The learned PET-MAD-S 1.6 annealed both the glass and the slab's top, and r²SCAN+rVV10 then chose among several forms. Learned potentials proposed the layer's packing. For this record DFT relaxed all but the 39 held atoms of the slab's 149 (Si₃₁C₂₀H₄₈N₄₂O₈), in a periodic cell of 10.73 by 10.87 Å at 87° (1.16 nm²) that is 27.5 Å high. Those atoms and that height are the full layer's.", "dft": "Plane-wave PAW DFT, with a cutoff of 540 eV (around which the plane waves fade out), the Γ point alone, Gaussian smearing of 0.01 eV and a dipole correction. Each gas is one molecule in a box, at the same cutoff. Structures were converged on r²SCAN+rVV10's own forces, to 0.05 eV/Å, or at worst 0.1, unless a doubt says otherwise, by our optimiser, in which a learned potential only chooses the next point. Each energy is then a single point with a search for lower electronic states, magnetic ones included. The values in HSE06-D3(BJ), optB88-vdW, rev-vdW-DF2 and ωB97M-V are such single points on r²SCAN+rVV10's structures, and not those methods' own minima or saddles.", "search": "The structures were proposed by the potential PET-MAD (PET-MAD-S 1.6, learned from r²SCAN without spin), with D3(BJ) added. For binding, the whole precursor was dropped on the layer from up to 32 starts, and the lowest were briefly annealed with the layer. A reaction's own start counts as bound too, unless the potential's way in to it has a hump that would hinder it. A lower start behind such a hump is noted, or listed as a reaction if it binds by over 1.8 eV. Each search's energies count from the lowest, in DFT, of a few forms of the layer alone, among them any lower one that it had itself made. These reactions were searched, unless a note says otherwise: up to three sorts with the face itself, at the roomiest places that the layer leaves, and the likeliest of a few sorts of attack on the inhibitor. For each, the precursor was lowered into the layer from up to 32 starts, held with its bonds half made, and annealed. The lowest structures were climbed to saddles, or scanned along those bonds. Where the top was low, the precursor was also drawn back out by stages, to look for a higher point on its way in. DFT then converged the best path's top and its products, but didn't follow the path between them. A saddle has a negative curvature in DFT along the reacting bonds, and may have soft unstable motions besides. Where none was reached, the top is a structure that springs held, without the springs' energy, which can lie above or below the true saddle. Where the way in has a top too, the values are for the one whose free energy at 500 K is estimated to be higher, and each rate takes whichever is higher by its own method and temperature. A second learned potential also annealed some of the best structures, and its structure is used where DFT found that clearly lower. A lower pose or path, or another reaction altogether, may exist.", "warnings": "The optimiser's points go through the program's interface for dynamics, which can warn of a trajectory's energy whenever the search jumps to an unrelated structure. A real change of electronic state at a given structure shows against its single point, and is then listed as a doubt.", "states": "All of these are r²SCAN+rVV10's, unless a key names another method. An atom's number is its place in the cell, and a bonded neighbour is any atom within about 1.3 times the sum of the covalent radii, which at a saddle can be a mere contact. Energies count from the surface before the step, with any arriving gas far away. A slab's gap and edges are those of the whole thin slab at its k-points, surface states and underside included, so they aren't the material's own. The dipole is the whole cell's, and is positive where its positive end is on top. The room above a site is the mean distance to the inhibitors' nearest heavy atom from points 1.5, 3 and 4.5 Å above it, each counted up to 6 Å. Positions are those of the precursor and the atoms that hold it, with the vacuum along +z.", "rates": "Rates are by transition-state theory, from each named method's energies on r²SCAN+rVV10's structures, with a value for each temperature. The spread is the range of the methods' logarithms. rev-vdW-DF2 and optB88-vdW are close kin, so their agreement shows little. Gases are ideal, with their translation, rigid rotation, symmetry number and spin. Calculated vibrations are r²SCAN+rVV10's harmonic ones, of the whole molecule and of the surface's light atoms that it engages. A small imaginary one counts as real, and any under 50 cm⁻¹ is raised to that. Estimated vibrations come from a rule of ours, which turns a gas's rigid motions into soft vibrations and is fitted to calculated ones, so their prefactors are only typical ones. On 919 calculated states, most of them outside that fit, it misses the free energy's thermal part by 12% on average (about 13-fold in a rate at 280 °C), and by far more with bulky ligands, so it's shifted to match a like calculated state where there is one. Every site is taken to cover 0.2 nm², to match the calculated one, to ignore its neighbours and to trap each molecule that strikes it while it's empty. Desorption follows from that by detailed balance. “At once” marks a constant over kT/h, about 10¹³ s⁻¹, where this theory fails and no spread is given. A reaction's rate is how fast an unreacted site is converted for good, if that were its only reaction. A product can fall back until its by-product leaves, or until a further step uses it up, which is assumed to take a second. Only the time that a site spends unreacted is counted, so a rate can exceed that step's. The rate includes the wait for a molecule, so it can't exceed the collisions, and methods that all reach that limit may still differ on the barrier. Tunnelling, other conformers and a weakly bound molecule's free gliding are left out, so the spread isn't the whole error. These are single steps on an ideal face, and not rates of growth."}, "known_errors": ["This method's transition states missed our check against measurements: r²SCAN+rVV10 put 18 of 19, mostly of small molecules on silicon and metals, lower against the gas than experiments do, and was off by 0.38 eV on average (76% of their mean size, or 3.7 decades in a rate at 250 °C), and rev-vdW-DF2 by 0.30 eV (59%). A second check judged r²SCAN+rVV10's mean errors by pass marks that we fixed beforehand. Its measurements are mostly of small molecules, and its desorptions mostly of weakly bound ones, near 200 K. The 55 free-energy barriers to desorption from metals were 22% off, mostly too high, which passes, but is no better than guessing one value for all (rev-vdW-DF2 was 30% off, mostly too low, and misses). Without Au and Ag r²SCAN+rVV10's error is 32%, which would miss. The 31 on bare oxides and graphite were 18% off, which passes (rev-vdW-DF2 was 29% off, and misses). The 20 prefactors of desorption were 1.5 decades off, mostly too high, which only just passes, but is no better than guessing one value for all. The 16 free-energy barriers to a first reaction on metals were 26% off, mostly too low, which misses (rev-vdW-DF2 was 26% off, mostly too low, and misses). The 14 free-energy barriers to a layer's decomposition on metals were 51% off, mostly too high, which misses, and is no better than guessing one value for all (rev-vdW-DF2 was 50% off, and misses). The worst was four times too high, in a perfect layer that left its fragments no free site, and 3 more layers gave no value. The 10 chances that a precursor reacts at a collision were 4.2 decades off, too high in 8, which misses, and is no better than guessing one value for all (rev-vdW-DF2 was 4.0 decades off, too high in 8, and misses). About half of those references are our estimates from the dose that saturates a face, whereas the calculation is for its best site. The 12 chances that H₂ or CH₄ reacts at a collision with a metal were 1.6 decades off, too high in 12, which passes (rev-vdW-DF2 was 1.0 decades off, too high in 10, and passes). The 43 full layers' densities were 27% off, which misses. On metals the outcome was right for 42 of 43 molecules that react on heating, and 18 of 27 that leave whole, which misses. Another 5 of its slowest cases hadn't ended. No rate was checked for a precursor of Mo, Ru or Hf, on a native oxide, or for any precursor on a layer.", "The layer is one packing in a small periodic cell, on an ideal slab, and a missing molecule repeats in every cell. A real layer has a range of gaps, and boundaries and dirt, and can spread aside to make room. A co-reactant can also change it, as by hydrolysing a silane's remaining ligands. So these numbers don't say whether a real film grows. No barrier in a layer has been checked against a measurement.", "Forty cases on layers were searched again, from another seed and with twice the effort. In r²SCAN+rVV10, 76 bound states moved by 0.06 eV on average (5% of the binding), and three were lower by 0.2 to 0.9 eV. 126 reactions' tops moved by 0.15 eV (13% of their mean distance from the gas's level): 12 were lower by 0.2 to 1.3 eV, and 14 higher by 0.2 to 1.0. So the fastest rate at 250 °C moved over a hundredfold on 17 of 75 faces. Both searches share their potentials and their rules for sites, and can miss the same path.", "Outside the rates, energies are electronic ones, extrapolated to no smearing, with no zero-point, thermal or entropy terms and no spin–orbit coupling. They hold for this slab and coverage, and the slab's size wasn't varied for this case.", "These are calculated steps on ideal slabs, and no forecast of whether or where a film grows, even where the methods agree. A rule that we built on such steps called 22 of 50 published cases of selective deposition rightly (44%), where always saying “no selectivity” gets 25.", "The Si₃N₄ slab isn't in its lowest form. The values here count from the slab as it was prepared, unless they say otherwise."], "doubts": ["This is one patch of 1.2 nm² of one glass, whose sites differ from each other and from other patches'. Its top has tetrahedra that share an edge, which may be unusually reactive."], "on_the_full_layer": {"the_layer_alone": {"room_above_the_roomiest_site_Å": 2.3, "gap_eV": {"r²SCAN+rVV10": 2.79, "HSE06-D3(BJ)": 3.81}, "band_edges_from_the_vacuum_eV": {"r²SCAN+rVV10": {"highest_filled": -5.1, "lowest_empty": -2.31}, "HSE06-D3(BJ)": {"highest_filled": -5.69, "lowest_empty": -1.87}}, "dipole_e_Å": 0.11}, "binding": {"value": {"quantity": "adsorption energy of the whole precursor, which is negative where it binds", "eV": {"r²SCAN+rVV10": -1.08, "HSE06-D3(BJ)": -1.09, "optB88-vdW": -1.09, "rev-vdW-DF2": -0.91, "ωB97M-V": -1.01}, "agreement": "The slab's 5 methods with dispersion agree on the sign, and span 0.18 eV, or 17% of r²SCAN+rVV10's value."}, "held_by": "bonding of its Ti to an inhibitor's O", "shortest_distances_Å": {"its Ti to an inhibitor's O": 2.03}, "height_of_its_Ti_above_the_undisturbed_layer's_highest_heavy_atom_Å": 1.3, "bader_charge_of_the_bound_molecule_e": -0.14}, "reactions": [{"sort": "exchange of its Cl with the face's N–H", "equation": "N–H* + TiCl₄ → N–TiCl₃* + HCl", "outcome": "In the only path that DFT refined, the inhibitors had also bonded to one another, with no barrier calculated for that, so it gives no value."}, {"sort": "an attack at the O that anchors the inhibitor, with a ligand going to the face's Si", "equation": "[C₅H₇O₂]* + TiCl₄ → Cl* + [C₅H₇O₂]TiCl₃", "outcome": "DFT converged a saddle, which in the learned potential leads from the whole precursor to the products.", "doubts": ["Its way in between the inhibitors wasn't followed all the way from the gas, and may have a higher point."], "values": [{"quantity": "energy of the saddle, from the layer and the gas apart", "eV": {"r²SCAN+rVV10": 2.43, "HSE06-D3(BJ)": 2.38, "optB88-vdW": 2.29, "rev-vdW-DF2": 2.5, "ωB97M-V": 2.29}, "agreement": "The slab's 5 methods with dispersion agree on the sign, and span 0.21 eV, or 9% of r²SCAN+rVV10's value."}, {"quantity": "barrier, from the bound precursor to the saddle", "eV": {"r²SCAN+rVV10": 3.51, "HSE06-D3(BJ)": 3.46, "optB88-vdW": 3.38, "rev-vdW-DF2": 3.42, "ωB97M-V": 3.3}, "agreement": "The slab's 5 methods with dispersion span 0.21 eV, or 6% of r²SCAN+rVV10's value."}, {"quantity": "reaction energy with all the products on the surface, from the layer and the gas apart", "eV": {"r²SCAN+rVV10": -1.24, "HSE06-D3(BJ)": -1.34, "optB88-vdW": -1.32, "rev-vdW-DF2": -1.16, "ωB97M-V": -1.19}, "agreement": "The slab's 5 methods with dispersion agree on the sign, and span 0.18 eV, or 15% of r²SCAN+rVV10's value."}, {"quantity": "reaction energy with its last product in the gas, from the layer and the gas apart", "eV": {"r²SCAN+rVV10": -0.28, "HSE06-D3(BJ)": -0.3, "optB88-vdW": -0.11, "rev-vdW-DF2": -0.28, "ωB97M-V": -0.12}, "agreement": "The slab's 5 methods with dispersion agree on the sign, and span 0.19 eV, or 68% of r²SCAN+rVV10's value."}], "states": [{"state": "the reaction's top", "energy_eV": 2.43, "lengths_Å": {"Ti150–O100": 3.78, "Cl151–Si63": 2.86, "Ti150–Cl151": 2.53, "O100–Si63": 3.5}, "height_of_its_Ti_above_the_undisturbed_layer's_highest_heavy_atom_Å": -0.5, "bonded_neighbours_Å": {"Si63": "N53 1.68, N66 1.70, N45 1.72", "O100": "C98 1.22", "Ti150": "O96 1.78, Cl154 2.24, Cl152 2.27, Cl153 2.29, Cl151 2.53", "Cl151": "Ti150 2.53"}, "bader_charges_e": {"Si63": 3.03, "O100": -1.19, "Ti150": 2.12, "Cl151": -0.67}, "gap_eV": {"r²SCAN+rVV10": 2.03, "HSE06-D3(BJ)": 3.25}, "dipole_e_Å": -0.89}, {"state": "the products on the surface", "energy_eV": -1.24, "lengths_Å": {"Ti150–O100": 2.01, "Cl151–Si63": 2.11, "Ti150–Cl151": 5.36, "O100–Si63": 5.98}, "height_of_its_Ti_above_the_undisturbed_layer's_highest_heavy_atom_Å": 1.1, "bonded_neighbours_Å": {"Si63": "N53 1.73, N66 1.74, N45 1.75, Cl151 2.11", "O100": "C98 1.27, Ti150 2.01", "Ti150": "O96 1.88, O100 2.01, Cl152 2.22, Cl153 2.23, Cl154 2.26", "Cl151": "Si63 2.11"}, "bader_charges_e": {"Si63": 3.14, "O100": -1.2, "Ti150": 2.16, "Cl151": -0.8}, "gap_eV": {"r²SCAN+rVV10": 1.52, "HSE06-D3(BJ)": 2.54}, "dipole_e_Å": -0.26}, {"state": "the surface without what leaves", "energy_eV": -0.28, "lengths_Å": {"Cl151–Si63": 2.11}, "bonded_neighbours_Å": {"Si63": "N53 1.73, N66 1.74, N45 1.75, Cl151 2.11", "Cl151": "Si63 2.11"}, "bader_charges_e": {"Si63": 3.14, "Cl151": -0.8}, "gap_eV": {"r²SCAN+rVV10": 2.88, "HSE06-D3(BJ)": 3.92}, "dipole_e_Å": -0.05}], "positions_Å": {"the reaction's top": "N45 2.30 5.34 11.35; N53 -0.22 4.13 11.84; Si63 1.42 4.12 12.20; N66 2.20 2.67 12.60; O96 0.70 6.21 17.42; C98 2.47 6.80 15.28; O100 1.47 6.69 14.58; Ti150 0.71 4.43 17.51; Cl151 1.12 4.07 15.04; Cl152 2.94 3.99 17.71; Cl153 -1.42 3.74 17.05; Cl154 0.41 4.08 19.70"}}], "rates": {"celsius": [150, 250, 350], "gas_pressure_Pa": 10, "log10_collisions_with_a_site_per_second": [4.3, 4.2, 4.2], "the_whole_molecule": {"vibrations": "estimated", "entropy_of_adsorption_J_per_mol_K_at_250_C_and_1_bar": -173, "desorption": {"log10_prefactor_per_second_at_250_C": 17.1, "arrhenius_activation_energy_eV_at_250_C": {"r²SCAN+rVV10": 0.97, "rev-vdW-DF2": 0.8, "optB88-vdW": 0.98, "HSE06-D3(BJ)": 0.97, "ωB97M-V": 0.89}, "log10_rate_constant_per_second": {"r²SCAN+rVV10": [5.5, 7.7, 9.2], "rev-vdW-DF2": [7.5, 9.3, 10.6], "optB88-vdW": [5.4, 7.6, 9.1], "HSE06-D3(BJ)": [5.4, 7.7, 9.2], "ωB97M-V": [6.4, 8.4, 9.8], "spread": [2.1, 1.7, 1.5]}}, "log10_share_of_sites_taken_if_it_did_not_react": {"r²SCAN+rVV10": [-1.3, -3.5, -5.0], "rev-vdW-DF2": [-3.2, -5.1, -6.4], "optB88-vdW": [-1.1, -3.4, -4.9], "HSE06-D3(BJ)": [-1.2, -3.4, -5.0], "ωB97M-V": [-2.1, -4.2, -5.6], "spread": [2.1, 1.7, 1.5]}}, "reactions": [{"equation": "N–H* + TiCl₄ → N–TiCl₃* + HCl", "note": "No path was found, so it has no rate."}, {"equation": "[C₅H₇O₂]* + TiCl₄ → Cl* + [C₅H₇O₂]TiCl₃, where the inhibitor's group is in square brackets", "vibrations": "estimated", "over_its_transition_state_from_the_bound_molecule": {"log10_prefactor_per_second_at_250_C": 13.1, "arrhenius_activation_energy_eV_at_250_C": {"r²SCAN+rVV10": 3.56, "rev-vdW-DF2": 3.46, "optB88-vdW": 3.43, "HSE06-D3(BJ)": 3.51, "ωB97M-V": 3.34}, "log10_rate_constant_per_second": {"r²SCAN+rVV10": [-29.3, -21.2, -15.7], "rev-vdW-DF2": [-28.1, -20.3, -14.9], "optB88-vdW": [-27.7, -19.9, -14.6], "HSE06-D3(BJ)": [-28.7, -20.7, -15.3], "ωB97M-V": [-26.7, -19.1, -13.9], "spread": [2.6, 2.1, 1.8]}}, "log10_reverse_rate_constant_per_second": {"r²SCAN+rVV10": [-31.2, -22.8, -17.0], "rev-vdW-DF2": [-31.1, -22.6, -16.9], "optB88-vdW": [-30.5, -22.1, -16.5], "HSE06-D3(BJ)": [-31.7, -23.2, -17.3], "ωB97M-V": [-28.9, -20.9, -15.4], "spread": [2.8, 2.3, 1.9]}, "desorption_of_its_by_product": {"log10_prefactor_per_second_at_250_C": 19.3, "arrhenius_activation_energy_eV_at_250_C": {"r²SCAN+rVV10": 0.85, "rev-vdW-DF2": 0.77, "optB88-vdW": 1.1, "HSE06-D3(BJ)": 0.92, "ωB97M-V": 0.95}, "log10_rate_constant_per_second": {"r²SCAN+rVV10": [9.2, 11.1, 12.4], "rev-vdW-DF2": [10.2, 12.0, "at once"], "optB88-vdW": [6.2, 8.7, 10.4], "HSE06-D3(BJ)": [8.4, 10.5, 11.9], "ωB97M-V": [8.0, 10.2, 11.6], "spread": [4.0, 3.3, null]}}, "log10_chance_that_a_colliding_molecule_reacts_before_it_leaves": {"r²SCAN+rVV10": [-34.8, -29.0, -24.9], "rev-vdW-DF2": [-35.6, -29.6, -25.5], "optB88-vdW": [-33.1, -27.5, -23.7], "HSE06-D3(BJ)": [-34.1, -28.4, -24.5], "ωB97M-V": [-33.1, -27.6, -23.7], "spread": [2.5, 2.1, 1.8]}, "log10_rate_per_site_per_second_if_it_were_the_only_reaction": {"r²SCAN+rVV10": [-30.6, -24.7, -20.7], "rev-vdW-DF2": [-31.4, -25.4, -21.3], "optB88-vdW": [-28.8, -23.3, -19.5], "HSE06-D3(BJ)": [-29.9, -24.2, -20.3], "ωB97M-V": [-28.8, -23.3, -19.6], "spread": [2.6, 2.1, 1.8]}}]}}, "on_the_layer_with_one_molecule_missing": {"the_layer_alone": {"room_above_the_roomiest_site_Å": 3.8, "gap_eV": {"r²SCAN+rVV10": 2.86, "HSE06-D3(BJ)": 3.88}, "band_edges_from_the_vacuum_eV": {"r²SCAN+rVV10": {"highest_filled": -5.27, "lowest_empty": -2.4}, "HSE06-D3(BJ)": {"highest_filled": -5.87, "lowest_empty": -1.99}}, "dipole_e_Å": 0.0}, "binding": {"value": {"quantity": "adsorption energy of the whole precursor, which is negative where it binds", "eV": {"r²SCAN+rVV10": -1.12, "HSE06-D3(BJ)": -1.09, "optB88-vdW": -1.14, "rev-vdW-DF2": -0.94, "ωB97M-V": -1.06}, "agreement": "The slab's 5 methods with dispersion agree on the sign, and span 0.20 eV, or 18% of r²SCAN+rVV10's value."}, "held_by": "bonding of its Ti to an inhibitor's O", "shortest_distances_Å": {"its Ti to an inhibitor's O": 2.02}, "height_of_its_Ti_above_the_undisturbed_layer's_highest_heavy_atom_Å": 1.4, "bader_charge_of_the_bound_molecule_e": -0.14}, "reactions": [{"sort": "exchange of its Cl with the face's N–H", "equation": "N–H* + TiCl₄ → N–TiCl₃* + HCl"}, {"sort": "an attack at the O that anchors the inhibitor, with a ligand going to the face's Si", "equation": "[C₅H₇O₂]* + TiCl₄ → Cl* + [C₅H₇O₂]TiCl₃"}], "rates": {"celsius": [150, 250, 350], "gas_pressure_Pa": 10, "log10_collisions_with_a_site_per_second": [4.3, 4.2, 4.2], "the_whole_molecule": {"vibrations": "estimated", "entropy_of_adsorption_J_per_mol_K_at_250_C_and_1_bar": -196, "desorption": {"log10_prefactor_per_second_at_250_C": 18.2, "arrhenius_activation_energy_eV_at_250_C": {"r²SCAN+rVV10": 1.09, "rev-vdW-DF2": 0.91, "optB88-vdW": 1.1, "HSE06-D3(BJ)": 1.05, "ωB97M-V": 1.03}, "log10_rate_constant_per_second": {"r²SCAN+rVV10": [5.2, 7.7, 9.4], "rev-vdW-DF2": [7.4, 9.5, 10.9], "optB88-vdW": [5.1, 7.6, 9.3], "HSE06-D3(BJ)": [5.7, 8.1, 9.7], "ωB97M-V": [6.0, 8.4, 9.9], "spread": [2.3, 1.9, 1.6]}}, "log10_share_of_sites_taken_if_it_did_not_react": {"r²SCAN+rVV10": [-1.0, -3.5, -5.2], "rev-vdW-DF2": [-3.1, -5.3, -6.7], "optB88-vdW": [-0.9, -3.4, -5.1], "HSE06-D3(BJ)": [-1.4, -3.9, -5.5], "ωB97M-V": [-1.7, -4.1, -5.7], "spread": [2.2, 1.9, 1.6]}}, "reactions": [{"equation": "N–H* + TiCl₄ → N–TiCl₃* + HCl"}, {"equation": "[C₅H₇O₂]* + TiCl₄ → Cl* + [C₅H₇O₂]TiCl₃, where the inhibitor's group is in square brackets", "vibrations": "estimated", "over_its_transition_state_from_the_bound_molecule": {"log10_prefactor_per_second_at_250_C": 13.1, "log10_rate_constant_per_second": {"r²SCAN+rVV10": [-20.3, -13.9, -9.6], "rev-vdW-DF2": [-18.4, -12.4, -8.3], "optB88-vdW": [-18.1, -12.1, -8.1], "HSE06-D3(BJ)": [-20.1, -13.8, -9.5], "ωB97M-V": [-18.6, -12.5, -8.4], "spread": [2.2, 1.8, 1.5]}}, "log10_rate_per_site_per_second_if_it_were_the_only_reaction": {"r²SCAN+rVV10": [-21.3, -17.4, -14.8], "rev-vdW-DF2": [-21.5, -17.7, -15.0], "optB88-vdW": [-18.9, -15.5, -13.2], "HSE06-D3(BJ)": [-21.6, -17.7, -15.0], "ωB97M-V": [-20.3, -16.7, -14.2], "spread": [2.7, 2.2, 1.8]}}]}}, "run_times": ["annealing of the layer with the learned potential PET-MAD and D3(BJ), 2 runs (138 to 149 atoms): 452 to 806 s each on 16 vCPUs (AMD EPYC).", "search for the precursor's poses on the layer with the learned potential PET-MAD and D3(BJ), 2 runs (143 to 154 atoms): 771 to 902 s each on 16 vCPUs (AMD EPYC).", "search for the precursor's reaction in the layer with the learned potential PET-MAD and D3(BJ), 4 runs (143 to 154 atoms): 2,043 to 3,166 s each on 16 vCPUs (AMD EPYC, Intel Xeon).", "r²SCAN+rVV10 relaxation of a molecule in the DFT code, with the learned potential PET-MAD choosing the steps, 2 runs (2 to 5 atoms): 15 to 18 s each on 8 vCPUs (AMD EPYC).", "r²SCAN+rVV10 single point of a molecule in the DFT code, with a search for lower electronic states, 2 runs (2 to 5 atoms): 16 to 29 s each on 8 vCPUs (AMD EPYC).", "r²SCAN+rVV10 relaxation, with the learned potential PET-MAD choosing the steps, 18 runs (125 to 154 atoms): 25 to 149 s each on 16 vCPUs (AMD EPYC, Intel Xeon).", "anneals by molecular dynamics, and relaxations with a learned potential, and not DFT, 5 runs (143 to 154 atoms): 68 to 237 s each on one shared H100.", "r²SCAN+rVV10 single point, with a search for lower electronic states, 14 runs (125 to 154 atoms): 64 to 312 s each on 16 vCPUs (AMD EPYC, Intel Xeon).", "r²SCAN+rVV10 held relaxation, with the learned potential PET-MAD choosing the steps (154 atoms): 117 s on 16 vCPUs (AMD EPYC).", "r²SCAN+rVV10 search for a saddle in the DFT code, with the learned potential PET-MAD choosing the steps, 6 runs (143 to 154 atoms): 69 to 526 s each on 16 vCPUs (AMD EPYC, Intel Xeon).", "r²SCAN+rVV10 relaxation of a molecule in the DFT code, with the learned potential PET-MAD choosing the steps, 2 runs (18 atoms): 97 to 105 s each on 16 vCPUs (Intel Xeon).", "r²SCAN+rVV10 single point of a molecule in the DFT code, with a search for lower electronic states, 2 runs (18 atoms): 37 to 50 s each on 16 vCPUs (AMD EPYC).", "rev-vdW-DF2 single point, with a search for lower electronic states, 2 runs (138 to 149 atoms): 54 s each on 16 vCPUs (AMD EPYC).", "optB88-vdW single point, with a search for lower electronic states, 2 runs (138 to 149 atoms): 45 to 63 s each on 16 vCPUs (AMD EPYC, Intel Xeon).", "HSE06-D3(BJ) single point, with a search for lower electronic states, 2 runs (138 to 149 atoms): 17 to 19 s each on one H200.", "ωB97M-V single point, with a search for lower electronic states (149 atoms): 559 s on 16 vCPUs (AMD EPYC).", "rev-vdW-DF2 single point of a molecule in the DFT code, with a search for lower electronic states, 2 runs (2 to 5 atoms): 15 to 19 s each on 8 vCPUs (AMD EPYC).", "optB88-vdW single point of a molecule in the DFT code, with a search for lower electronic states, 2 runs (2 to 5 atoms): 11 to 17 s each on 8 vCPUs (AMD EPYC).", "HSE06-D3(BJ) single point of a molecule in the DFT code, with a search for lower electronic states, 2 runs (2 to 5 atoms): 14 to 22 s each on 8 vCPUs (AMD EPYC).", "ωB97M-V single point of a molecule in the DFT code, with a search for lower electronic states, 2 runs (2 to 5 atoms): 35 to 50 s each on 8 vCPUs (AMD EPYC).", "rev-vdW-DF2 single point of a molecule in the DFT code, with a search for lower electronic states, 2 runs (18 atoms): 22 to 25 s each on 16 vCPUs (AMD EPYC).", "optB88-vdW single point of a molecule in the DFT code, with a search for lower electronic states, 2 runs (18 atoms): 21 to 35 s each on 16 vCPUs (AMD EPYC, Intel Xeon).", "HSE06-D3(BJ) single point of a molecule in the DFT code, with a search for lower electronic states, 2 runs (18 atoms): 74 to 102 s each on 16 vCPUs (AMD EPYC, Intel Xeon).", "ωB97M-V single point of a molecule in the DFT code, with a search for lower electronic states, 2 runs (18 atoms): 83 to 91 s each on 16 vCPUs (AMD EPYC).", "rev-vdW-DF2 single points on 5 structures in the DFT code, with a search for lower electronic states (154 atoms): 187 s on 16 vCPUs (AMD EPYC).", "optB88-vdW single points on 5 structures in the DFT code, with a search for lower electronic states (154 atoms): 501 s on 16 vCPUs (Intel Xeon).", "HSE06-D3(BJ) single points on 5 structures in the DFT code, with a search for lower electronic states (154 atoms): 666 s on 16 vCPUs (AMD EPYC).", "ωB97M-V single points on 5 structures in the DFT code, with a search for lower electronic states (154 atoms): 2,492 s on 16 vCPUs (AMD EPYC).", "ωB97M-V single point, with a search for lower electronic states (138 atoms): 31 s on one H200.", "rev-vdW-DF2 single points on 7 structures in the DFT code, with a search for lower electronic states (143 atoms): 277 s on 16 vCPUs (AMD EPYC).", "optB88-vdW single points on 7 structures in the DFT code, with a search for lower electronic states (143 atoms): 356 s on 16 vCPUs (Intel Xeon).", "HSE06-D3(BJ) single points on 7 structures in the DFT code, with a search for lower electronic states (143 atoms): 1,067 s on 16 vCPUs (AMD EPYC).", "ωB97M-V single points on 7 structures in the DFT code, with a search for lower electronic states (143 atoms): 9,132 s on 16 vCPUs (Intel Xeon).", "r²SCAN+rVV10 force constants by finite differences in the DFT code, 2 runs (138 to 143 atoms): 368 to 740 s each on 16 vCPUs (AMD EPYC).", "r²SCAN+rVV10 force constants by finite differences in the DFT code (5 atoms): 97 s on 8 vCPUs (AMD EPYC)."]}